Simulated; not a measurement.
{"property": "capture of carriers at a defect's level", "host": "diamond", "formula": "C", "space_group": "Fd-3m", "defect": "O on a site of C next to S on a site of C", "symbol": "O_C–S_C", "level": "(0/-1)", "series": ["Capture at the levels of O_C–S_C in diamond", "Capture at the (0/-1) level of O_C in diamond, alone and with a neighbouring defect", "Capture at the (0/-1) level of S_C in diamond, alone and with a neighbouring defect"], "method": "Every value is calculated by DFT, and not measured, in our plane-wave PAW DFT code. Each is under its method's name: the screened hybrid HSE06; DD-r²SCAN, which is r²SCAN with a share of 1/ε∞ = 0.173 of unscreened exact exchange; the middle-range hybrid HISS; or plain r²SCAN, whose gap is too narrow. The cell has 216 sites, on r²SCAN's lattice, with a shifted 2×2×2 k-mesh and smooth cutoffs centred on 510 eV (HSE06 and HISS) and 540 eV (DD-r²SCAN and r²SCAN). Each charge's start came from a search of many sites, shapes and spins in r²SCAN and HSE06, on an earlier build. HSE06 relaxed those starts. To find two states that a downhill path joins, one charge's structure is then given the other charge and relaxed. Each method relaxed both states at those spins, and followed each along the line through the minima, with closed shells kept unpolarised. Lower electronic states were searched for at both minima's structures, and not at the other points. The points take a looser SCF tolerance than the default, which moved a test's energy by under 0.2 meV. Where the carrier leaves its orbital on the defect, the difference of the two curves is extended as a straight line. Levels have Kumagai and Oba's correction (Phys. Rev. B 89, 195205), and count from that method's own band edges. Cross-sections follow Alkauskas, Yan and Van de Walle (Phys. Rev. B 90, 075202), on each method's anharmonic curves. All take HSE06's electron–phonon coupling with the bands within 26 meV of the edge, uncorrected for the cell's charge, and a point charge's Sommerfeld factor at HSE06's harmonic mean mass. That analysis is by our own code. There is no spin–orbit coupling, dispersion term, vibrational entropy or narrowing of the gap by vibrations.", "lab_check": {"result": "This kind missed most of the marks that were set before it was compared with measurements. Only its levels passed. The figures are HSE06's, mostly for Si, Ge and GaN, and no gate oxide or silicon nitride was checked.", "levels": "Passed in HSE06 and DD-r²SCAN, and missed in the other two. 55 of 57 were found, and missed by 0.13 eV on average (10% of the gap), and by up to 0.67. DD-r²SCAN's missed by 0.13, HISS's by 0.18 and r²SCAN's by 0.28. Differences within a host missed by 0.14 eV, which is 90% of their mean size, though those over 0.2 eV had the right sign in 93% of pairs. The only three in oxides (Ga₂O₃ and ZnO) were all about 0.4 eV too shallow (34 to 71% of their depth). HSE06's gaps of GaN and AlN are 8% too narrow, and the other hybrids' 5 to 16% too wide. Oxides' gaps may be further off.", "relaxation_energies": "Missed. 20 were too large by 0.17 eV on average (53% of the measured mean), as an offset and not a factor, and the other hybrids' were larger still. In GaN about 0.07 eV of that comes from how the measured ones are defined. Changes within a host were good to 28%, and those over 0.1 eV had the right sign in 96% of pairs. Ten phonon energies were 37% too low, largely as they leave out the ions beyond the cell.", "light": "Missed. All 16 energies were too low, by 0.45 eV on average (17%; DD-r²SCAN's missed by 12% and HISS's by 11%) and by up to 1.3 in ZnO, though changes over 0.2 eV within a host all had the right sign. Ten widths in GaN were within 11% on average, but their order was unreliable.", "cross_sections": "Missed badly. 30 of 44 got a value. The 16 that release under three times their relaxation energy were off by a median factor of 10, and by up to 10⁵. The other 14 were off by a median factor of about 6,000, and by up to 10¹⁰ or more, nearly all too low, as were all 7 at attractive centres.", "barriers": "Missed. The cross-sections' own had a value for only 11, which missed by 0.02 eV on average, or as much as their size. Of the 16 classical barriers on the curves, 8 were under 0.1 eV, and the rest were 0.12 to 2.3 eV. So a high barrier or a small cross-section here doesn't show that the real capture is slow."}, "known_error": "A random sample, of 69 levels of 25 defects, was repeated in HSE06 in a cell about twice as large, at one k-point. In gaps over 2 eV the levels moved by 0.3% of the gap on average, the relaxation energies by 1.5% of their mean and the barriers by 5% of theirs. In narrower gaps those were 1.3%, 7% and 27%, the last mostly in a few cases. Cross-sections typically moved under twofold, but at worst by over 10⁵ (in Ge). By the later, fuller set of those repeats, about one in nine distances between the minima, and one in seven Huang–Rhys factors, moved by 10% or more. Searching 26 crossings in all coordinates changed their barriers by about 20% of their mean, and lowered 5 by over 0.1 eV. In a small cell, VASP's HSE06 repeated 172 sums of the two relaxation energies to 0.3% of their mean in the wider gaps, and to 0.5% in the narrower. In one more it ended in another electronic state, and was 55% higher. A barrier that rests on an extended curve is rough. Searching 61 defects again, with three times the random moves, found a lower state at 7 of their 183 stable charges (4%).", "definitions": "Q is the mass-weighted distance along the straight line from the higher charge's minimum (x = 0) to the lower's (x = 1). A charge's relaxation energy is its energy at the other's structure above its own minimum. Its phonon energy is from the cell's curvature along Q about that minimum, and its Huang–Rhys factor counts the phonons in its relaxation. A barrier on the curves is the least classical energy at which the two states meet, with the carrier at its band's edge. Tunnelling or a crossing off the line can make a real activation energy far lower, and a repulsive centre's field adds to it. Marcus's is (released − λ)²/4λ, for the mean relaxation energy λ, where the two are within twofold. A capture is inverted if it releases more than the final charge's relaxation energy. Light's energies are vertical ones, between the level and that band's edge. They're given where they lie in the gap and both charges keep the carrier on the defect, and don't show that it glows. A width is at half height, for a Gaussian. It takes one vibration along the line for all those in the cell, and so is narrower than they would give wherever soft and stiff ones both take part. A cross-section is for direct capture by many phonons alone, into one final structure, and is the coefficient over √(3kT/m), with the density-of-states mass. It leaves out capture through excited or hydrogen-like states, other vibrations, Auger capture and light, so a real one can be far larger. The carrier is taken to be in its band, though many oxides trap holes by themselves. A host's atom between the sites, with an empty site beside it, has sometimes just swung aside by about 1 Å, with its bonds whole. A small v is a vacancy.", "notes_with_values_in_HSE06_unless_they_name_another_method": ["Some of these results are doubtful; see the notes after them."], "band_gap_eV": {"HSE06": 5.3, "DD-r²SCAN": 5.59, "HISS": 6.02, "r²SCAN": 4.36}, "level_above_valence_band_eV": {"HSE06": 4.03, "DD-r²SCAN": 4.09, "HISS": 4.48, "r²SCAN": 3.4}, "distance_between_the_minima_u½Å": {"HSE06": 0.58, "DD-r²SCAN": 0.6, "HISS": 0.69, "r²SCAN": 0.52}, "longest_move_of_an_atom_Å": {"HSE06": 0.06, "DD-r²SCAN": 0.07, "HISS": 0.08, "r²SCAN": 0.06}, "states": [{"charge": 0, "net_spin_μB": 0, "structure_in_HSE06": "One O lies 0.80 Å from a 4-fold site of C, with 2 C at 1.26 to 1.32 Å. One S lies 0.54 Å from a 4-fold site of C, with 6 C at 1.85 to 2.12 Å and 1 O at 2.27 Å. A 4-fold site of C is empty, 1.42 Å from the O and 1.00 Å from the S. Those two atoms are 2.27 Å apart. Of the host's other atoms, these have drawn apart: C–C from 1.54 to 2.30 Å.", "relaxation_energy_eV": {"HSE06": 0.21, "DD-r²SCAN": 0.22, "HISS": 0.27, "r²SCAN": 0.17}, "phonon_energy_meV": {"HSE06": 73, "DD-r²SCAN": 72, "HISS": 72, "r²SCAN": 73}, "Huang_Rhys_factor": {"HSE06": 2.8, "DD-r²SCAN": 3.0, "HISS": 3.8, "r²SCAN": 2.3}}, {"charge": -1, "net_spin_μB": 1, "structure_in_HSE06": "One O lies 0.79 Å from a 4-fold site of C, with 2 C at 1.27 to 1.31 Å. One S lies 0.49 Å from a 4-fold site of C, with 6 C at 1.83 to 2.22 Å and 1 O at 2.30 Å. A 4-fold site of C is empty, 1.41 Å from the O and 1.06 Å from the S. Those two atoms are 2.30 Å apart. Of the host's other atoms, these have drawn apart: C–C from 1.54 to 2.30 Å.", "relaxation_energy_eV": {"HSE06": 0.22, "DD-r²SCAN": 0.23, "HISS": 0.29, "r²SCAN": 0.18}, "phonon_energy_meV": {"HSE06": 72, "DD-r²SCAN": 72, "HISS": 71, "r²SCAN": 74}, "Huang_Rhys_factor": {"HSE06": 3.0, "DD-r²SCAN": 3.1, "HISS": 4.0, "r²SCAN": 2.4}}], "electron_capture": {"reaction": "O_C–S_C(0) + e⁻ → O_C–S_C(-1)", "centre": "neutral", "energy_released_eV": {"HSE06": 1.27, "DD-r²SCAN": 1.49, "HISS": 1.54, "r²SCAN": 0.96}, "barrier_rests_on_an_extended_curve_in": "HSE06 and DD-r²SCAN", "barrier_on_the_curves_eV": {"DD-r²SCAN": "over 2.5", "HISS": "not found, as too few points count"}, "Marcus's_barrier_eV": {"HSE06": 1.33, "DD-r²SCAN": 1.83, "HISS": 1.42, "r²SCAN": 0.89}, "emitted_light_eV": {"HSE06": 1.05, "DD-r²SCAN": 1.27, "HISS": 1.26, "r²SCAN": 0.78}, "its_width_at_0_K_eV": {"HSE06": 0.3, "DD-r²SCAN": 0.3, "HISS": 0.34, "r²SCAN": 0.27}, "absorbed_light_that_frees_the_carrier_eV": {"HSE06": 1.48, "DD-r²SCAN": 1.71, "HISS": 1.82, "r²SCAN": 1.13}, "doubts_on_the_cross_section": "In HSE06 the capture releases over three times its relaxation energy, where one vibration gives far too little, and other routes usually take over.", "direct_multiphonon_cross_section_at_300_K_cm²": {"HSE06": 8.8e-22, "DD-r²SCAN": 4.2e-24, "r²SCAN": 1.8e-19}, "its_range_among_the_hybrids_in_decades": 2.3, "in_HSE06": {"coupling_eV_per_u½Å": 0.057, "coupling_taken_at": "O_C–S_C(-1)", "Sommerfeld_factor_at_300_K": 1.0, "coefficient_at_300_K_cm³_per_s": 1.5e-14, "cross_section_cm²": {"150 K": 6.9e-22, "450 K": 2e-21}, "its_activation_energy_near_300_K_eV": 0.03}}, "hole_capture": {"reaction": "O_C–S_C(-1) + h⁺ → O_C–S_C(0)", "centre": "attractive", "energy_released_eV": {"HSE06": 4.03, "DD-r²SCAN": 4.09, "HISS": 4.48, "r²SCAN": 3.4}, "barrier_on_the_curves_eV": {"HSE06": "over 2.5", "DD-r²SCAN": "over 2.5", "HISS": "over 2.5", "r²SCAN": "over 2.5"}, "Marcus's_barrier_eV": {"HSE06": "over 2.5", "DD-r²SCAN": "over 2.5", "HISS": "over 2.5", "r²SCAN": "over 2.5"}, "emitted_light_eV": {"HSE06": 3.82, "DD-r²SCAN": 3.88, "HISS": 4.2, "r²SCAN": 3.23}, "its_width_at_0_K_eV": {"HSE06": 0.28, "DD-r²SCAN": 0.28, "HISS": 0.31, "r²SCAN": 0.25}, "absorbed_light_that_frees_the_carrier_eV": {"HSE06": 4.24, "DD-r²SCAN": 4.32, "HISS": 4.76, "r²SCAN": 3.58}, "doubts_on_the_cross_section": "In HSE06 the capture releases over three times its relaxation energy, where one vibration gives far too little, and other routes usually take over. An attractive centre often captures much faster through its hydrogen-like states.", "direct_multiphonon_cross_section_at_300_K_cm²": {"HSE06": "under 1e-24", "DD-r²SCAN": "under 1e-24", "HISS": "under 1e-24", "r²SCAN": "under 1e-24"}, "in_HSE06": {"coupling_eV_per_u½Å": 0.032, "coupling_taken_at": "O_C–S_C(0)", "Sommerfeld_factor_at_300_K": 16.0}}, "agreement_between_methods": {"the_level_lies": {"in the gap's upper half": "HSE06, DD-r²SCAN, HISS and r²SCAN"}, "the_lower_barrier_on_the_curves_is": {"neither, within 0.05 eV or both too high": "HSE06 and DD-r²SCAN", "the electron's": "r²SCAN"}, "the_electron's_capture_is": {"inverted": "HSE06, DD-r²SCAN, HISS and r²SCAN"}, "the_hole's_capture_is": {"inverted": "HSE06, DD-r²SCAN, HISS and r²SCAN"}, "range_of_λ_among_the_hybrids_as_percent_of_its_mean": 29}, "atoms_in_HSE06": {"orbital_that_takes_the_carrier": "By Löwdin's projections at x = 0.5 and one k-point, which can make like atoms differ, it has 21% on S1 (mostly s), 15% on C4 (mostly p), 15% on C3 (mostly p), 10% on C5 (mostly p) and 7% on C1 (mostly p), and 5% on the half of the atoms that is furthest from the defect.", "bonds_and_near_distances_that_change_most_Å_from_0_to_-1": ["C4–S1 2.121 → 2.225", "C3–S1 2.120 → 2.225", "C8–C4 1.600 → 1.558", "C9–C3 1.600 → 1.558", "C5–S1 1.854 → 1.894", "C5–C10 1.561 → 1.523"], "columns": "atom | place at x = 0, in Å from the defect's middle | move to x = 1, in Å | moments at x = 0 and 1, in μB", "nearest_atoms": ["O1 | 0.86 -0.13 0.86 | 0.00 0.01 0.00 | 0.00 0.03", "S1 | -0.71 0.37 -0.71 | -0.02 0.05 -0.02 | 0.00 0.15", "C1 | 0.52 1.04 0.52 | 0.00 0.02 0.00 | 0.00 0.05", "C2 | 1.76 -0.44 1.76 | -0.01 0.00 -0.01 | 0.00 0.01", "C3 | 0.75 -1.10 -1.15 | 0.04 -0.05 0.01 | 0.00 0.16", "C4 | -1.15 -1.10 0.75 | 0.01 -0.05 0.04 | 0.00 0.16", "C5 | -1.93 -0.33 -1.93 | -0.04 0.02 -0.04 | 0.00 0.09", "C6 | -0.06 1.58 -1.96 | -0.01 0.02 0.00 | 0.00 0.00", "C7 | -1.96 1.58 -0.06 | 0.00 0.02 -0.01 | 0.00 0.00", "C8 | -0.16 -2.00 1.63 | 0.00 -0.01 0.01 | 0.00 0.02", "C9 | 1.63 -2.00 -0.16 | 0.01 -0.01 0.00 | 0.00 0.02", "C10 | -2.79 0.65 -2.79 | -0.02 -0.01 -0.02 | 0.00 0.02"]}, "curves_in_HSE06": {"columns": "x | Q in u½Å | the cell's energy in eV above its own minimum, of O_C–S_C(0) | of O_C–S_C(-1). Brackets mark a point that the curve leaves out, as one charge's electrons are changing their state there or before it, and a dash one that wasn't obtained.", "points": ["-3.20 | -1.87 | 2.625 | (3.850)", "-2.41 | -1.41 | 1.420 | 2.529", "-1.63 | -0.95 | 0.617 | 1.493", "-0.81 | -0.48 | 0.148 | 0.710", "0.00 | 0.00 | 0.000 | 0.215", "0.25 | 0.15 | 0.013 | 0.121", "0.50 | 0.29 | 0.053 | 0.054", "0.75 | 0.44 | 0.117 | 0.013", "1.00 | 0.58 | 0.206 | 0.000", "1.81 | 1.06 | 0.658 | 0.139", "2.68 | 1.57 | 1.414 | 0.599", "3.57 | 2.09 | 2.472 | 1.402", "4.50 | 2.63 | 3.889 | 2.607"]}, "host_crystal": {"primitive_cell_Å": ["0.0000 1.7799 -1.7799", "-1.7799 -1.7799 0.0000", "0.0000 1.7799 1.7799"], "supercell_matrix": [[-3, 0, 3], [-3, 0, -3], [-3, -6, -3]], "nearest_image_Å": 10.7, "means_over_directions_in_r²SCAN": {"optical_permittivity": 5.78, "static_permittivity": 5.78}, "masses_of_one_band_and_valley_in_HSE06": {"electron": {"density_of_states": 0.48, "harmonic_mean": 0.37}, "hole": {"density_of_states": 0.61, "harmonic_mean": 0.33}}}, "notes_on_the_results": {"notes_with_values_in_HSE06_unless_they_name_another_method": ["At the charge 0 the O has left its site for the middle of a C–C bond, and the other guest has moved towards the emptied site, so the pair's name fits poorly.", "At the charge -1 the O has left its site for the middle of a C–C bond, and the other guest has moved towards the emptied site, so the pair's name fits poorly."]}, "run_times": ["HSE06 relaxation and search for lower electronic states in our DFT code, 3 runs (216 atoms): 27 to 42 s each on one H100.", "HSE06 in our DFT code: both charges' relaxations, the points of both curves, and the searches for lower electronic states (216 atoms): 251 s on one H100.", "HSE06 relaxation of the perfect supercell, and band edges in the primitive cell, in our DFT code (216 atoms): 13 s on one H100.", "HSE06 electron–phonon couplings with the band edges in our DFT code (216 atoms): 169 s on one H100.", "DD-r²SCAN in our DFT code: both charges' relaxations, the points of both curves, and the searches for lower electronic states (216 atoms): 364 s on one H100.", "DD-r²SCAN relaxation of the perfect supercell, and band edges in the primitive cell, in our DFT code (216 atoms): 15 s on one H100.", "HISS in our DFT code: both charges' relaxations, the points of both curves, and the searches for lower electronic states (216 atoms): 333 s on one H100.", "HISS relaxation of the perfect supercell, and band edges in the primitive cell, in our DFT code (216 atoms): 24 s on one H100.", "r²SCAN in our DFT code: both charges' relaxations, the points of both curves, and the searches for lower electronic states (216 atoms): 1,403 s on 32 vCPUs (AMD EPYC 9755).", "r²SCAN relaxation of the perfect supercell, and band edges in the primitive cell, in our DFT code (216 atoms): 38 s on 32 vCPUs (Intel Xeon)."]}